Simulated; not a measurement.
{"formula": "CdAl4P4Se", "space_group": "R3m", "property": "piezoelectric response", "method": {"name": "r²SCAN, from the Berry phases and stresses of strained cells, the Born charges and the vibrations at Γ, at 0 K", "program": "dft", "known_error": "In our tests of r²SCAN on three crystals like wurtzite, d₃₃ was 2 to 20% from the measured one, and a soft crystal's coefficients, or those whose electrons' and atoms' parts largely cancel, can be much further off."}, "notes": ["The coefficients are the independent ones of one domain, in Voigt's notation, with x along a and y in the plane of a and b. e is for a held strain, and d for a free crystal.", "The remaining notes are on the crystal's structure and ground state.", "The gap in r²SCAN is typically 20 to 30% too narrow, by our tests."], "caution": "Some of these results are doubtful; see the notes after them.", "values": {"largest_longitudinal_e_C_per_m2": 0.13, "largest_longitudinal_d_pC_per_N": 1.0, "largest_shear_d_pC_per_N": 1.3, "size_of_hydrostatic_d_pC_per_N": 0.2, "largest_longitudinal_g_mV_m_per_N": 11.1, "largest_thickness_coupling_k2_percent": 0.1, "largest_shear_thickness_coupling_k2_percent": 0.1, "largest_clamped_film_e31f_C_per_m2": 0.06, "largest_harvesting_figure_GPa": 0.0, "e_C_per_m2": {"e15": -0.02, "e22": -0.04, "e31": -0.03, "e33": 0.13}, "d_pC_per_N": {"d15": -0.5, "d22": -0.4, "d31": -0.4, "d33": 1.0}, "elastic_constants_GPa": {"C11": 144, "C12": 51.3, "C13": 44.7, "C33": 166, "C44": 33.9, "C14": -11.7}}, "structure": {"cell": {"a": 3.923, "c": 49.153}, "sites": [["Cd", "3a", 0, 0, 0], ["Al", "3a", 0, 0, 0.1938], ["Al", "3a", 0, 0, 0.3992], ["Al", "3a", 0, 0, 0.5909], ["Al", "3a", 0, 0, 0.7965], ["P", "3a", 0, 0, 0.0507], ["P", "3a", 0, 0, 0.2423], ["P", "3a", 0, 0, 0.4477], ["P", "3a", 0, 0, 0.845], ["Se", "3a", 0, 0, 0.6396]], "relaxed_in": "r²SCAN", "starting_structure": "a calculated one, made by putting other elements into a structure from the Materials Project or the Crystallography Open Database and relaxing it with the learned potential PET-OMat"}, "ground_state": {"method": "r²SCAN", "program": "dft", "energy_above_hull_meV_per_atom": 32, "magnetic_order": "none"}, "notes_on_the_results": {"notes": ["The longitudinal e is largest in size along c, at +0.13 C/m². Of that, −0.72 comes from the electrons with the atoms held, and +0.85 from the atoms' shifts.", "A plate's most nearly longitudinal thickness vibration has a coupling k² of up to 0.1%, with the plate's normal along c. Along it, the static permittivity with the cell held is 9.9, and the stiffness against stretching is 166 GPa. A shear thickness vibration's k² is up to 0.1%, with the normal along (x, y, z) = (0.00, 0.62, 0.79). Its motion is along (x, y, z) = (0.00, 0.81, −0.59), with an e of 0.07 C/m² in size and a stiffness at zero field of 56.6 GPa. The static permittivity along that normal is 9.8.", "In a film that its substrate holds in the plane, the transverse coefficient e₃₁,f, which is the charge on its faces for a stretch in the plane, is up to 0.06 C/m² in size, with the film's normal along (x, y, z) = (0.00, −0.85, 0.53). With that normal, e₃₁,f is +0.06 C/m² for a stretch along (x, y, z) = (0.00, 0.53, 0.85), against −0.06 for one across that. Of the +0.06, −0.70 comes from the electrons with the atoms held, and +0.76 from the atoms' shifts. The harvesting figure e₃₁,f²/ε is under 0.1 GPa.", "In size, the largest longitudinal d is 1.0 pC/N, along c. The largest voltage coefficient g of a plate with electrodes on its faces, which is d over the free crystal's permittivity, both along its normal, is 11.1 mV m/N, along c. The largest shear coefficient of any cut is 1.3 pC/N in size, with the field along (x, y, z) = (0.00, 0.58, 0.81), and the shear in a plane that contains the field. The hydrostatic coefficient, which is the polarisation that an equal pressure on all sides gives, is 0.2 pC/N in size. For a field along the polar axis, in whichever sense gives the larger result, the least of the three principal strain coefficients is −0.4 pC/N. That is no further from zero than its error of 0.8 pC/N, so its sign isn't settled.", "The electrons' and the atoms' parts largely cancel, so e and the figures that follow from it are rough."]}, "run_times": {"this_property": ["r²SCAN DFPT Γ-point phonons, permittivity and Born charges with their ground state (10 atoms, 100 k-points, further k-points of its own for the field's response): 43 s on 16 vCPUs (AMD EPYC).", "r²SCAN single point with Berry-phase polarisation (10 atoms, 7×7×7 k-mesh): 33 s on 4 vCPUs (AMD EPYC).", "r²SCAN single point with Berry-phase polarisation, 4 runs (10 atoms, 7×7×7 k-mesh): 21 to 27 s each on 16 vCPUs (AMD EPYC), summing to 97 s.", "Together these used 40 vCPU-minutes."]}}